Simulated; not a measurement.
{"series": "Core levels after adsorption of MgCp2 on Ru(0001)", "what_changes": "how the surface is ended", "about": "These values are gathered from the members' own records, and the series may have further members that aren't given here. A pair of members is compared in the methods that have both. The methods disagree on it if two put it in opposite orders, each by more than any stated margin, and it's otherwise too close to tell if one is within that margin. Signs are counted likewise. A percentage is null where the mean size is within the margin. Agreement between methods doesn't show that they're right.", "quantities": [{"quantity": "Mg 2p3/2 binding energy from the Fermi level, in eV", "methods_and_checks": ["Plane-wave PAW DFT in VASP 6.6.1, as the difference of total energies with and without a core hole, corrected on a surface for the hole's periodic images. Each functional takes the same structure, which r²SCAN+rVV10 in our DFT code relaxed, mostly from a learned potential's proposal. Each element's binding energies are tied to one measured line, so the functionals' agreement on their size shows little, and it's their changes between members that test them. The runs have a frozen core, and on our test molecules r²SCAN's 2p shifts of Al, Si, P and S were on average 6 to 7% larger than all-electron PySCF's, by up to 0.6 eV, and some metals' were off by as large a share or more. A small shift whose initial- and final-state parts nearly cancel can be off by a larger one. A member with unlike atoms of an element gives the sort that its note names. Unless the quantity names an element, that atom can be of another element from one member to the next, as the one that binds comes first. Outside metals each face has its own zero, its vacuum level, so a change of binding energy between faces includes that of their potentials, and spectra wouldn't show it as it stands. Members can differ in their site and coverage, and their own records have the known errors."], "members": [{"member": "bare Ru(0001)", "note": "2p3/2 of Mg in MgCp2, bonded to 2 C, and to 4 Ru of the surface; its own record has a doubt; its sort is unchecked against measurements", "r²SCAN": 49.74, "RPBE": 49.73, "PBEsol": 49.63}, {"member": "Ru(0001), with a quarter layer of O in hcp hollows (2×2)", "note": "2p3/2 of Mg in MgCp2, bonded to 6 C, and to O of the surface; its own record has a doubt; its sort is unchecked against measurements", "r²SCAN": 50.65, "RPBE": 50.63, "PBEsol": 50.45}], "agreement": {"margin": 0.1, "all methods": {"on_each_member's_sign": {"agree": 2, "disagree": 0}, "on_each_pair's_order": {"agree": 1, "disagree": 0}}, "RPBE against r²SCAN": {"on_each_member's_sign": {"agree": 2, "disagree": 0}, "on_each_pair's_order": {"agree": 1, "disagree": 0}, "mean_difference": -0.015, "mean_absolute_difference_as_percent_of_the_mean_size": 0.0, "mean_absolute_difference_in_changes_between_members_as_percent_of_their_mean_size": 1.1}, "PBEsol against r²SCAN": {"on_each_member's_sign": {"agree": 2, "disagree": 0}, "on_each_pair's_order": {"agree": 1, "disagree": 0}, "mean_difference": -0.155, "mean_absolute_difference_as_percent_of_the_mean_size": 0.3, "mean_absolute_difference_in_changes_between_members_as_percent_of_their_mean_size": 9.9}}}, {"quantity": "shift from free MgCp2's Mg bonded to 10 C, in eV", "methods_and_checks": ["Plane-wave PAW DFT in VASP 6.6.1, as the difference of total energies with and without a core hole, corrected on a surface for the hole's periodic images. Each functional takes the same structure, which r²SCAN+rVV10 in our DFT code relaxed, mostly from a learned potential's proposal. Each element's binding energies are tied to one measured line, so the functionals' agreement on their size shows little, and it's their changes between members that test them. The runs have a frozen core, and on our test molecules r²SCAN's 2p shifts of Al, Si, P and S were on average 6 to 7% larger than all-electron PySCF's, by up to 0.6 eV, and some metals' were off by as large a share or more. A small shift whose initial- and final-state parts nearly cancel can be off by a larger one. A member with unlike atoms of an element gives the sort that its note names. Unless the quantity names an element, that atom can be of another element from one member to the next, as the one that binds comes first. Outside metals each face has its own zero, its vacuum level, so a change of binding energy between faces includes that of their potentials, and spectra wouldn't show it as it stands. Members can differ in their site and coverage, and their own records have the known errors."], "members": [{"member": "bare Ru(0001)", "note": "2p3/2 of Mg in MgCp2, bonded to 2 C, and to 4 Ru of the surface; counted from free MgCp2's Mg bonded to 10 C; its own record has a doubt; its sort is unchecked against measurements", "r²SCAN": -1.88, "RPBE": -1.92, "PBEsol": -1.69}, {"member": "Ru(0001), with a quarter layer of O in hcp hollows (2×2)", "note": "2p3/2 of Mg in MgCp2, bonded to 6 C, and to O of the surface; counted from free MgCp2's Mg bonded to 10 C; its own record has a doubt; its sort is unchecked against measurements", "r²SCAN": -0.8, "RPBE": -0.87, "PBEsol": -0.75}], "agreement": {"margin": 0.1, "all methods": {"on_each_member's_sign": {"agree": 2, "disagree": 0}, "on_each_pair's_order": {"agree": 1, "disagree": 0}}, "RPBE against r²SCAN": {"on_each_member's_sign": {"agree": 2, "disagree": 0}, "on_each_pair's_order": {"agree": 1, "disagree": 0}, "mean_difference": -0.055, "mean_absolute_difference_as_percent_of_the_mean_size": 4.1, "mean_absolute_difference_in_changes_between_members_as_percent_of_their_mean_size": 2.8}, "PBEsol against r²SCAN": {"on_each_member's_sign": {"agree": 2, "disagree": 0}, "on_each_pair's_order": {"agree": 1, "disagree": 0}, "mean_difference": 0.12, "mean_absolute_difference_as_percent_of_the_mean_size": 9.0, "mean_absolute_difference_in_changes_between_members_as_percent_of_their_mean_size": 13.0}}}, {"quantity": "C 1s binding energy from the Fermi level, in eV", "methods_and_checks": ["Plane-wave PAW DFT in VASP 6.6.1, as the difference of total energies with and without a core hole, corrected on a surface for the hole's periodic images. Each functional takes the same structure, which r²SCAN+rVV10 in our DFT code relaxed, mostly from a learned potential's proposal. Each element's binding energies are tied to one measured line, so the functionals' agreement on their size shows little, and it's their changes between members that test them. The runs have a frozen core, and on our test molecules r²SCAN's 2p shifts of Al, Si, P and S were on average 6 to 7% larger than all-electron PySCF's, by up to 0.6 eV, and some metals' were off by as large a share or more. A small shift whose initial- and final-state parts nearly cancel can be off by a larger one. A member with unlike atoms of an element gives the sort that its note names. Unless the quantity names an element, that atom can be of another element from one member to the next, as the one that binds comes first. Outside metals each face has its own zero, its vacuum level, so a change of binding energy between faces includes that of their potentials, and spectra wouldn't show it as it stands. Members can differ in their site and coverage, and their own records have the known errors."], "members": [{"member": "bare Ru(0001)", "note": "1s of C in MgCp2, bonded to H and 2 C, and to 3 Ru of the surface; its own record has a doubt; its sort is unchecked against measurements", "r²SCAN": 284.93, "RPBE": 284.93, "PBEsol": 285.03}, {"member": "Ru(0001), with a quarter layer of O in hcp hollows (2×2)", "note": "1s of C in MgCp2, bonded to H and 2 C, and to Ru of the surface; its own record has a doubt; its sort is unchecked against measurements", "r²SCAN": 283.46, "RPBE": 283.53, "PBEsol": 283.6}], "agreement": {"margin": 0.1, "all methods": {"on_each_member's_sign": {"agree": 2, "disagree": 0}, "on_each_pair's_order": {"agree": 1, "disagree": 0}}, "RPBE against r²SCAN": {"on_each_member's_sign": {"agree": 2, "disagree": 0}, "on_each_pair's_order": {"agree": 1, "disagree": 0}, "mean_difference": 0.035, "mean_absolute_difference_as_percent_of_the_mean_size": 0.0, "mean_absolute_difference_in_changes_between_members_as_percent_of_their_mean_size": 4.8}, "PBEsol against r²SCAN": {"on_each_member's_sign": {"agree": 2, "disagree": 0}, "on_each_pair's_order": {"agree": 1, "disagree": 0}, "mean_difference": 0.12, "mean_absolute_difference_as_percent_of_the_mean_size": 0.0, "mean_absolute_difference_in_changes_between_members_as_percent_of_their_mean_size": 2.7}}}, {"quantity": "shift from free MgCp2's C bonded to H, 2 C and Mg, in eV", "methods_and_checks": ["Plane-wave PAW DFT in VASP 6.6.1, as the difference of total energies with and without a core hole, corrected on a surface for the hole's periodic images. Each functional takes the same structure, which r²SCAN+rVV10 in our DFT code relaxed, mostly from a learned potential's proposal. Each element's binding energies are tied to one measured line, so the functionals' agreement on their size shows little, and it's their changes between members that test them. The runs have a frozen core, and on our test molecules r²SCAN's 2p shifts of Al, Si, P and S were on average 6 to 7% larger than all-electron PySCF's, by up to 0.6 eV, and some metals' were off by as large a share or more. A small shift whose initial- and final-state parts nearly cancel can be off by a larger one. A member with unlike atoms of an element gives the sort that its note names. Unless the quantity names an element, that atom can be of another element from one member to the next, as the one that binds comes first. Outside metals each face has its own zero, its vacuum level, so a change of binding energy between faces includes that of their potentials, and spectra wouldn't show it as it stands. Members can differ in their site and coverage, and their own records have the known errors."], "members": [{"member": "bare Ru(0001)", "note": "1s of C in MgCp2, bonded to H and 2 C, and to 3 Ru of the surface; counted from free MgCp2's C bonded to H, 2 C and Mg; its own record has a doubt; its sort is unchecked against measurements", "r²SCAN": 0.01, "RPBE": -0.1, "PBEsol": 0.12}, {"member": "Ru(0001), with a quarter layer of O in hcp hollows (2×2)", "note": "1s of C in MgCp2, bonded to H and 2 C, and to Ru of the surface; counted from free MgCp2's C bonded to H, 2 C and Mg; its own record has a doubt; its sort is unchecked against measurements", "r²SCAN": -1.3, "RPBE": -1.34, "PBEsol": -1.17}], "agreement": {"margin": 0.1, "all methods": {"on_each_member's_sign": {"agree": 1, "disagree": 0, "too_close_to_tell": 1}, "on_each_pair's_order": {"agree": 1, "disagree": 0}}, "RPBE against r²SCAN": {"on_each_member's_sign": {"agree": 1, "disagree": 0, "too_close_to_tell": 1}, "on_each_pair's_order": {"agree": 1, "disagree": 0}, "mean_difference": -0.075, "mean_absolute_difference_as_percent_of_the_mean_size": 11.5, "mean_absolute_difference_in_changes_between_members_as_percent_of_their_mean_size": 5.3}, "PBEsol against r²SCAN": {"on_each_member's_sign": {"agree": 1, "disagree": 0, "too_close_to_tell": 1}, "on_each_pair's_order": {"agree": 1, "disagree": 0}, "mean_difference": 0.12, "mean_absolute_difference_as_percent_of_the_mean_size": 18.3, "mean_absolute_difference_in_changes_between_members_as_percent_of_their_mean_size": 1.5}}}, {"quantity": "shift from the substrate's own line, of a surface atom that the species has changed, in eV", "methods_and_checks": ["Plane-wave PAW DFT in VASP 6.6.1, as the difference of total energies with and without a core hole, corrected on a surface for the hole's periodic images. Each functional takes the same structure, which r²SCAN+rVV10 in our DFT code relaxed, mostly from a learned potential's proposal. Each element's binding energies are tied to one measured line, so the functionals' agreement on their size shows little, and it's their changes between members that test them. The runs have a frozen core, and on our test molecules r²SCAN's 2p shifts of Al, Si, P and S were on average 6 to 7% larger than all-electron PySCF's, by up to 0.6 eV, and some metals' were off by as large a share or more. A small shift whose initial- and final-state parts nearly cancel can be off by a larger one. A member with unlike atoms of an element gives the sort that its note names. Unless the quantity names an element, that atom can be of another element from one member to the next, as the one that binds comes first. Outside metals each face has its own zero, its vacuum level, so a change of binding energy between faces includes that of their potentials, and spectra wouldn't show it as it stands. Members can differ in their site and coverage, and their own records have the known errors."], "members": [{"member": "bare Ru(0001)", "note": "3d5/2 of surface Ru bonded to H and 9 Ru, and to C of the species; its own record has a doubt; its sort is unchecked against measurements", "r²SCAN": -0.28, "RPBE": -0.28, "PBEsol": -0.26}, {"member": "Ru(0001), with a quarter layer of O in hcp hollows (2×2)", "note": "3d5/2 of surface Ru bonded to 9 Ru, and to C of the species; its own record has a doubt; its sort is unchecked against measurements", "r²SCAN": -0.39, "RPBE": -0.36, "PBEsol": -0.33}], "agreement": {"margin": 0.1, "all methods": {"on_each_member's_sign": {"agree": 2, "disagree": 0}, "on_each_pair's_order": {"agree": 0, "disagree": 0, "too_close_to_tell": 1}}, "RPBE against r²SCAN": {"on_each_member's_sign": {"agree": 2, "disagree": 0}, "on_each_pair's_order": {"agree": 0, "disagree": 0, "too_close_to_tell": 1}, "mean_difference": 0.015, "mean_absolute_difference_as_percent_of_the_mean_size": 4.5, "mean_absolute_difference_in_changes_between_members_as_percent_of_their_mean_size": 27.3}, "PBEsol against r²SCAN": {"on_each_member's_sign": {"agree": 2, "disagree": 0}, "on_each_pair's_order": {"agree": 0, "disagree": 0, "too_close_to_tell": 1}, "mean_difference": 0.04, "mean_absolute_difference_as_percent_of_the_mean_size": 11.9, "mean_absolute_difference_in_changes_between_members_as_percent_of_their_mean_size": 36.4}}}]}